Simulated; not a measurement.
{"formula": "Nb2FeRu5B2", "space_group": "P4/mbm", "property": "orbital make-up of the electronic states", "method": {"name": "r²SCAN, with Löwdin's projections of the states", "program": "our DFT code", "known_error": "In our tests on 61 crystals, our DFT code and VASP agreed within 0.05 eV on a centre and 1 point on a share nine times in ten, but another choice of orbitals often changes a share by 10 to 60% of itself, and typically moves a centre by 0.1 eV, or by 0.3 for an early metal's d and 0.7 for a metal's p."}, "notes": ["Our DFT code projects the states on free atoms' orbitals, made orthogonal by Löwdin's method, and our own script averages over energy, so counts and shares are approximate.", "A shell's centre is the mean energy of the middle 80% of its filled states, over all its element's atoms, and its marks are the means around their 10% and 90% points. Its count includes its share of the bonds, so a formally empty shell has one too.", "Energies are from the Fermi level, and states are counted down to −12 eV, or −17 for Nb 4d and B 2p. A shell may have gaps between its marks, so its centre is a mean and needn't be a level. Weight in a distant band can pull a mark far out, and the centre too.", "Densities of states are of both spins, and are converged to about 5%, except beside narrow peaks and in dips. Those at the Fermi level are averaged over about 0.1 eV, so beside a steep edge they take in its tail.", "The rest of the states lies in shells that aren't named, such as most elements' outer s, or in no orbital, as between the atoms. Most metals' empty p shells aren't projected on, so their neighbours' counts and shares take in part of that weight.", "The remaining notes are on the crystal's structure and ground state.", "r²SCAN can give a metal moments that are too large, or that the real one lacks, and can choose the wrong order."], "structure": {"cell": {"a": 9.225, "c": 2.984}, "sites": [["Nb", "4g", 0.1764, 0.6764, 0], ["Fe", "2a", 0, 0, 0], ["Ru", "2c", 0, 0.5, 0.5], ["Ru", "8j", 0.0713, 0.2141, 0.5], ["B", "4g", 0.3752, 0.8752, 0]], "relaxed_in": "r²SCAN", "starting_structure": "a calculated one from the Alexandria database"}, "values": {"filled_shells": {"Nb 4d": {"electrons_per_atom": 3.9, "centre_eV": -2.95, "lower_mark_eV": -5.6, "upper_mark_eV": -0.7}, "Fe 3d": {"electrons_per_atom": 6.4, "centre_eV": -3.58, "lower_mark_eV": -5.3, "upper_mark_eV": -1.3}, "Ru 4d": {"electrons_per_atom": 7.3, "centre_eV": -3.07, "lower_mark_eV": -5.7, "upper_mark_eV": -0.9}, "B 2p": {"electrons_per_atom": 2.5, "centre_eV": -4.52, "lower_mark_eV": -6.5, "upper_mark_eV": -1.5}}, "states_at_the_fermi_level_per_eV_per_atom": 0.43, "mean_states_per_eV_per_atom_in_ranges_from_the_fermi_level": {"−1.5 to 0 eV": 0.75, "−0.3 to 0 eV": 0.5, "0 to 0.3 eV": 0.38, "0 to 1.5 eV": 0.69}, "shares_at_the_fermi_level_percent": {"Ru 4d": 52, "Nb 4d": 27, "Fe 3d": 8, "B 2p": 4, "the rest": 9}, "states_at_the_fermi_level_per_eV_per_atom_of_its_element": {"Nb 4d": 0.58, "Fe 3d": 0.33, "Ru 4d": 0.44, "B 2p": 0.088}}, "ground_state": {"method": "r²SCAN", "program": "our DFT code", "energy_above_hull_meV_per_atom": 0, "magnetic_order": "antiferromagnetic"}, "notes_on_the_results": {"notes": ["Within 1.5 eV of the Fermi level the density of states, per eV and atom and averaged over about 0.1 eV, is highest (1.36) at +1.25 eV. Within 1.5 eV of the Fermi level it is lowest (0.32) at +0.70 eV."]}, "run_times": {"this_property": ["Our DFT code, r²SCAN single point with density of states (20 atoms, 192 k-points, 1,078-point k-mesh for the density of states, spin-polarised): 95 s on 16 vCPUs (AMD EPYC)."]}}